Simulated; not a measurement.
{"material": "ZnO with Li on 8.33% of the cation sites and Y on 8.33% of the cation sites, stress-free", "series": ["ZnO with 4 Li on cation sites and 4 X on cation sites, in a cell of 48 formula units, stress-free: the element X changes", "ZnO with n Li on cation sites and n Y on cation sites, in a cell of 48 formula units, stress-free: the number n changes"], "method": "Plane-wave PAW DFT in our DFT code, with static nuclei, in a neutral periodic cell of 48 formula units, Zn40Li4Y4O48. Structures were searched with the learned potential PET-MAD, which also proposed the steps, and relaxed on r²SCAN+rVV10's forces at the k-point (¼, ¼, ¼). Values in r²SCAN, PBEsol and LDA are each relaxed again in that functional, on its own lattice, and HSE06's are single points on the r²SCAN+rVV10 structures. Energies, gaps and charges are taken on four k-points that include Γ, after a search for lower electronic states, which also tries spin in the main method, and in the others if the gap is narrow. A gap is between the last filled and the first empty level there, a defect's included. The smooth cutoff is centred at 570 eV, or 510 eV in HSE06. The cell's size and c/a are free, and it keeps its hexagonal or cubic shape. The cations are in one fixed quasi-random arrangement. Coordinations are Hoppe's effective ones, with their weighted bond lengths. The layered structure is the wurtzite's own cell, relaxed with each column's mean buckling held at zero, so it needn't be a minimum. Rock salt and zinc blende have a quasi-random arrangement of their own. Two cells' levels are lined up by the mean electrostatic potential at their O atoms. There is no vibrational, surface or interface energy.", "known_errors": ["The checks against measurements give mean differences, for r²SCAN+rVV10 unless another method is named. Our marks were set beforehand. A value's is in brackets, and changes between compositions or stresses have to be within 50% of their size, with 80% going the right way.", "The lattice constant a, against AlScN and GaScN films: 0.8% off on 13 values (mark 1%); the changes are 31% off; 9 of 9 go the right way. This met our marks.", "The ratio c/a, against AlScN, AlBN, GaScN and ZnMgO films: 0.9% off on 20 values (mark 1.5%); the changes are 33% off; 12 of 12 go the right way. This met our marks.", "The HSE06 gap, against AlScN, AlBN, AlYN and ZnMgO films: 12% off on 13 values (mark 10%); the changes are 39% off; 7 of 8 go the right way. This missed our marks.", "The dopant's share past which rock salt is lower than wurtzite, against where it first appears in films: 33% off on 4 values (mark 25%). This missed our marks. It's 49% against 35 to 40% in AlScN, 37% against 58% in ZnMgO, and 19% against 30% in AlCrN.", "Other dopants weren't checked, nor the effects of vacancies or strain.", "VASP's r²SCAN+rVV10 differs by 1% on 7 energies (of 339 meV per formula unit on average).", "In undoped crystals, on 33 energies (of 350 meV per formula unit on average), the differences from the RPA are 3% for r²SCAN+rVV10, 5% for r²SCAN, 9% for PBEsol, 6% for LDA and 4% for HSE06.", "A doped cell's stress-free phases are searched twice, the second time harder. So a lower form may remain.", "Another quasi-random arrangement of the dopants changed 36 energies between phases by 5% on average, and 27 meV per formula unit at most."], "energy_over_the_wurtzite_phase_meV_per_formula_unit": {"layered hexagonal (held flat)": {"r²SCAN+rVV10": 63.2, "r²SCAN": 71.3, "PBEsol": 72.1, "LDA": 72.9, "HSE06": 78.1, "methods_agree_on_the_sign": "yes"}, "rock salt": {"r²SCAN+rVV10": 58.1, "r²SCAN": 107.3, "PBEsol": 118.1, "LDA": 103.7, "HSE06": 156.2, "methods_agree_on_the_sign": "yes"}, "zinc blende": {"r²SCAN+rVV10": 17.9, "r²SCAN": 18.1, "PBEsol": 13.8, "LDA": 12.7, "HSE06": 23.1, "methods_agree_on_the_sign": "yes"}}, "lowest_of_these": {"r²SCAN+rVV10": "wurtzite", "r²SCAN": "wurtzite", "PBEsol": "wurtzite", "LDA": "wurtzite", "HSE06": "wurtzite"}, "changes": {"from": "ZnO, stress-free", "the layered hexagonal (held flat) phase's energy over the wurtzite phase's, in meV per formula unit": {"r²SCAN+rVV10": -44.4, "r²SCAN": -47.5, "PBEsol": -49.6, "LDA": -51.5, "HSE06": -53.1, "methods_agree_on_the_sign": "yes"}, "the rock salt phase's energy over the wurtzite phase's, in meV per formula unit": {"r²SCAN+rVV10": -93.6, "r²SCAN": -98.6, "PBEsol": -106.1, "LDA": -113.0, "HSE06": -107.2, "methods_agree_on_the_sign": "yes"}, "the zinc blende phase's energy over the wurtzite phase's, in meV per formula unit": {"r²SCAN+rVV10": 0.5, "r²SCAN": 0.1, "PBEsol": -0.2, "LDA": -0.5, "HSE06": 0.2, "methods_agree_on_the_sign": "too close to tell"}, "the wurtzite phase's gap, in eV": {"r²SCAN+rVV10": 0.25, "r²SCAN": 0.24, "PBEsol": 0.28, "LDA": 0.26, "HSE06": 0.17, "methods_agree_on_the_sign": "yes"}, "the wurtzite phase's last filled and first empty levels, in eV": {"HSE06": [-0.03, 0.14]}}, "phases": {"wurtzite": {"search": "PET-MAD relaxed 51 starts, of which 37 kept this phase, and r²SCAN+rVV10 refined 4.", "r²SCAN+rVV10": {"a_A": 3.281, "c_A": 5.142, "c_over_a": 1.567, "mean_u": 0.3904, "least_and_most_buckling_of_a_column_A": [0.34, 0.63], "volume_per_cation_site_A3": 23.97, "by_element": {"Zn": {"coordination": 3.9, "bond_A": 1.969, "bader_charge_e": 1.28}, "Li": {"coordination": 3.9, "bond_A": 1.985, "bader_charge_e": 0.89}, "Y": {"coordination": 4.2, "bond_A": 2.148, "bader_charge_e": 2.15}, "O": {"coordination": 3.9, "bond_A": 1.985, "bader_charge_e": -1.32}}}, "r²SCAN": {"a_A": 3.291, "c_A": 5.166}, "PBEsol": {"a_A": 3.282, "c_A": 5.168}, "LDA": {"a_A": 3.239, "c_A": 5.105}, "gap_eV": {"r²SCAN+rVV10": 1.46, "r²SCAN": 1.5, "PBEsol": 1.0, "LDA": 1.07, "HSE06": 2.74}}, "layered hexagonal (held flat)": {"r²SCAN+rVV10": {"a_A": 3.446, "c_A": 4.512, "c_over_a": 1.309, "mean_u": 0.5, "least_and_most_buckling_of_a_column_A": [0.0, 0.0], "volume_per_cation_site_A3": 23.19, "by_element": {"Zn": {"coordination": 4.2, "bond_A": 2.017, "bader_charge_e": 1.3}, "Li": {"coordination": 4.2, "bond_A": 2.058, "bader_charge_e": 0.9}, "Y": {"coordination": 4.7, "bond_A": 2.162, "bader_charge_e": 2.15}, "O": {"coordination": 4.2, "bond_A": 2.033, "bader_charge_e": -1.34}}}, "r²SCAN": {"a_A": 3.452, "c_A": 4.54}, "PBEsol": {"a_A": 3.445, "c_A": 4.539}, "LDA": {"a_A": 3.406, "c_A": 4.472}, "gap_eV": {"r²SCAN+rVV10": 1.42, "r²SCAN": 1.48, "PBEsol": 0.98, "LDA": 1.05, "HSE06": 2.63}, "last_filled_and_first_empty_levels'_shifts_from_the_wurtzite_phase_eV": {"HSE06": [0.11, 0.01]}}, "rock salt": {"search": "PET-MAD relaxed 51 starts, of which 51 kept this phase, and r²SCAN+rVV10 refined 2.", "r²SCAN+rVV10": {"a_A": 4.304, "volume_per_cation_site_A3": 19.94, "by_element": {"Zn": {"coordination": 5.8, "bond_A": 2.131, "bader_charge_e": 1.32}, "Y": {"coordination": 5.9, "bond_A": 2.226, "bader_charge_e": 2.16}, "Li": {"coordination": 5.2, "bond_A": 2.155, "bader_charge_e": 0.9}, "O": {"coordination": 5.8, "bond_A": 2.142, "bader_charge_e": -1.36}}}, "r²SCAN": {"a_A": 4.318}, "PBEsol": {"a_A": 4.312}, "LDA": {"a_A": 4.26}, "gap_eV": {"r²SCAN+rVV10": 2.02, "r²SCAN": 2.02, "PBEsol": 1.36, "LDA": 1.57, "HSE06": 3.19}, "last_filled_and_first_empty_levels'_shifts_from_the_wurtzite_phase_eV": {"HSE06": [-0.1, 0.35]}}, "zinc blende": {"search": "PET-MAD relaxed 51 starts, of which 51 kept this phase, and r²SCAN+rVV10 refined 2.", "r²SCAN+rVV10": {"a_A": 4.576, "volume_per_cation_site_A3": 23.95, "by_element": {"Zn": {"coordination": 4.0, "bond_A": 1.967, "bader_charge_e": 1.27}, "Y": {"coordination": 4.0, "bond_A": 2.134, "bader_charge_e": 2.13}, "Li": {"coordination": 3.9, "bond_A": 1.968, "bader_charge_e": 0.89}, "O": {"coordination": 3.9, "bond_A": 1.981, "bader_charge_e": -1.31}}}, "r²SCAN": {"a_A": 4.592}, "PBEsol": {"a_A": 4.585}, "LDA": {"a_A": 4.526}, "gap_eV": {"r²SCAN+rVV10": 1.43, "r²SCAN": 1.47, "PBEsol": 0.98, "LDA": 1.05, "HSE06": 2.67}, "last_filled_and_first_empty_levels'_shifts_from_the_wurtzite_phase_eV": {"HSE06": [-0.05, -0.12]}}}, "r²SCAN+rVV10_structure_of_the_wurtzite_phase": {"cell_A": [[9.843, 0.0, 0.0], [0.0, 11.366, 0.0], [0.0, 0.0, 10.283]], "fractional_positions": {"Zn": "0.9989 0.9996 0.9946; 0.1676 0.2450 0.9991; 0.0033 0.1595 0.2544; 0.1703 0.4065 0.2524; 0.9995 0.9957 0.5004; 0.1666 0.2388 0.5028; 0.0018 0.1638 0.7473; 0.1678 0.4128 0.7565; 0.0099 0.5069 0.9952; 0.1554 0.7610 0.9835; 0.9999 0.6780 0.2612; 0.1656 0.9293 0.2554; 0.9961 0.4984 0.5119; 0.1679 0.7597 0.5094; 0.0025 0.6682 0.7461; 0.1722 0.9198 0.7405; 0.3357 0.0025 0.9931; 0.5028 0.2434 0.9949; 0.3332 0.1673 0.2521; 0.5041 0.4009 0.2489; 0.5049 0.2386 0.5045; 0.3377 0.1657 0.7450; 0.3382 0.4914 0.9802; 0.4968 0.7613 0.9794; 0.4943 0.9344 0.2518; 0.4926 0.7622 0.5200; 0.4968 0.9229 0.7470; 0.8309 0.2338 0.9908; 0.6648 0.1527 0.2474; 0.6662 0.9962 0.4971; 0.8320 0.2457 0.5088; 0.6609 0.1648 0.7511; 0.8336 0.4133 0.7668; 0.6600 0.5003 0.9861; 0.8348 0.7580 0.9899; 0.8365 0.9262 0.2444; 0.6758 0.4938 0.5234; 0.8354 0.7534 0.5143; 0.6622 0.6672 0.7534; 0.8300 0.9215 0.7549", "Li": "0.3345 0.0028 0.4999; 0.5041 0.4099 0.7632; 0.3298 0.6685 0.7661; 0.6647 0.9986 0.9982", "Y": "0.3156 0.6687 0.2151; 0.3403 0.4964 0.5149; 0.8416 0.4107 0.2297; 0.6636 0.6840 0.2566", "O": "0.0011 0.0023 0.1878; 0.1621 0.2467 0.1928; 0.9966 0.1647 0.4452; 0.1562 0.4113 0.4455; 0.9980 0.9992 0.6912; 0.1661 0.2501 0.6934; 0.0028 0.1664 0.9394; 0.1655 0.4130 0.9492; 0.0228 0.5142 0.1937; 0.1411 0.7702 0.1817; 0.9999 0.6648 0.4508; 0.1650 0.9178 0.4427; 0.9981 0.4969 0.7027; 0.1679 0.7495 0.6974; 0.9966 0.6674 0.9392; 0.1671 0.9231 0.9351; 0.3282 0.0053 0.1873; 0.5041 0.2410 0.1909; 0.3348 0.1734 0.4402; 0.5209 0.4103 0.4421; 0.3336 0.0031 0.6872; 0.5009 0.2512 0.6919; 0.3323 0.1690 0.9401; 0.5029 0.4106 0.9501; 0.3380 0.4816 0.2011; 0.4924 0.7699 0.1816; 0.3339 0.6740 0.4343; 0.5028 0.9140 0.4398; 0.3323 0.5005 0.7173; 0.4961 0.7494 0.7065; 0.3260 0.6648 0.9806; 0.4982 0.9226 0.9373; 0.6666 0.9925 0.1906; 0.8343 0.2300 0.1876; 0.6724 0.1637 0.4402; 0.8355 0.4148 0.4429; 0.6678 0.0003 0.6875; 0.8339 0.2514 0.6995; 0.6655 0.1634 0.9402; 0.8378 0.4152 0.9724; 0.6564 0.5041 0.1915; 0.8448 0.7569 0.1870; 0.6644 0.6639 0.4646; 0.8338 0.9112 0.4384; 0.6726 0.4990 0.7111; 0.8318 0.7508 0.7024; 0.6652 0.6691 0.9543; 0.8341 0.9200 0.9433"}}, "run_times": ["one phase's search with PET-MAD, and its r²SCAN+rVV10 relaxations in our DFT code, 6 runs (96 atoms): 86 to 426 s each on 8 vCPUs (AMD EPYC 9755, Intel Xeon).", "one route's r²SCAN+rVV10 relaxations and elastic bands in our DFT code, with starts and steps from PET-MAD (96 atoms): 745 s on 8 vCPUs (AMD EPYC 9755).", "r²SCAN+rVV10 single points in our DFT code, with a search for lower electronic states and Bader charges (96 atoms): 816 s on 8 vCPUs (AMD EPYC 9755).", "the phases, bands and saddle relaxed again in r²SCAN, in our DFT code, with steps from PET-MAD (96 atoms): 769 s on 8 vCPUs (AMD EPYC 9755).", "r²SCAN single points in our DFT code, with a search for lower electronic states (96 atoms): 424 s on 8 vCPUs (AMD EPYC 9755).", "the phases, bands and saddle relaxed again in PBEsol, in our DFT code, with steps from PET-MAD (96 atoms): 561 s on 8 vCPUs (AMD EPYC 9755).", "PBEsol single points in our DFT code, with a search for lower electronic states (96 atoms): 139 s on 8 vCPUs (AMD EPYC 9755).", "the phases, bands and saddle relaxed again in LDA, in our DFT code, with steps from PET-MAD (96 atoms): 518 s on 8 vCPUs (AMD EPYC 9755).", "LDA single points in our DFT code, with a search for lower electronic states (96 atoms): 101 s on 8 vCPUs (AMD EPYC 9755).", "HSE06 single points in our DFT code, with a search for lower electronic states (96 atoms): 43 s on one H100."]}